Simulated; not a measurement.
{"series": "dissociative adsorption, as the face changes (reaction: Si₂H₆(g) → Si₂H₅* + H*; crystal: Si; cover of the other sites: H; site's atoms: Ge and Ge)", "what_changes": "the face", "about": "These values are gathered from the members' own records, and the series may have further members that aren't given here. A pair of members is compared in the methods that have both. The methods disagree on it if two put it in opposite orders, each by more than any stated margin, and it's otherwise too close to tell if one is within that margin. Signs are counted likewise. A percentage is null where the mean size is within the margin. Agreement between methods doesn't show that they're right.", "quantities": [{"quantity": "the barrier from the lowest earlier minimum on the surface to the saddle, in eV", "methods_and_checks": [{"for": ["(001)-2×1 with rebonded SB steps, at two neighbouring rebonded atoms at a step's foot (bare Ge and bare Ge)", "(001)-2×1, at the two atoms of one dimer (bare Ge and bare Ge)"], "about": "Plane-wave PAW DFT on slabs in the DFT code, with no zero-point terms. A learned potential proposed the structures, r²SCAN+rVV10 converged them, and any other method is a single point on those. This sort of step missed our check against measurements. Against 3 measured activation energies of hydrides' and HCl's sticking on Si(001) and Ge(001), with zero-point terms added and the lowest of our mechanisms for each, r²SCAN+rVV10 was off by 0.33 eV on average (98% of their mean size), and too low in each. On the same structures the error was 0.26 eV (77%) in HSE06-D3(BJ), 0.21 eV (62%) in rev-vdW-DF2, 0.19 eV (57%) in RPBE. An apparent activation energy of sticking is only a rough measure of the saddle's energy from the gas. RPBE has no dispersion term, so can put a state that dispersion binds, as it does a large adsorbed molecule, far too high. The methods' agreement is therefore also counted without it."}, {"for": ["(110), at two bonded surface atoms (bare Ge and bare Ge)"], "about": "Plane-wave PAW DFT on slabs in the DFT code, with no zero-point terms. A learned potential proposed the structures, r²SCAN+rVV10 converged them, and any other method is a single point on those. This sort of step missed our check against measurements. Against 3 measured activation energies of hydrides' and HCl's sticking on Si(001) and Ge(001), with zero-point terms added and the lowest of our mechanisms for each, r²SCAN+rVV10 was off by 0.33 eV on average (98% of their mean size), and too low in each. On the same structures the error was 0.26 eV (77%) in HSE06-D3(BJ), 0.21 eV (62%) in rev-vdW-DF2, 0.19 eV (57%) in RPBE. An apparent activation energy of sticking is only a rough measure of the saddle's energy from the gas. RPBE has no dispersion term, so can put a state that dispersion binds, as it does a large adsorbed molecule, far too high. The methods' agreement is therefore also counted without it. A value “on a cluster” is a hybrid's on the slab, corrected to the named method on a cluster that is cut from it, and so isn't independent of that hybrid's."}], "members": [{"member": "(001)-2×1 with rebonded SB steps, at two neighbouring rebonded atoms at a step's foot (bare Ge and bare Ge)", "r²SCAN+rVV10": 0.07, "HSE06-D3(BJ)": 0.09, "rev-vdW-DF2": 0.13, "RPBE": 0.18}, {"member": "(001)-2×1, at the two atoms of one dimer (bare Ge and bare Ge)", "r²SCAN+rVV10": 0.4, "HSE06-D3(BJ)": 0.45, "rev-vdW-DF2": 0.49, "RPBE": 0.48, "ωB97M-V": 0.6}, {"member": "(110), at two bonded surface atoms (bare Ge and bare Ge)", "r²SCAN+rVV10": 0.61, "CCSD(T) on a cluster": 0.71, "HSE06-D3(BJ)": 0.65, "rev-vdW-DF2": 0.72, "RPBE": 0.71, "ωB97M-V on a cluster": 0.77}], "agreement": {"margin": 0.03, "all methods but RPBE and CCSD(T) on a cluster and ωB97M-V on a cluster": {"on_each_member's_sign": {"agree": 3, "disagree": 0}, "on_each_pair's_order": {"agree": 3, "disagree": 0}}, "all methods": {"on_each_member's_sign": {"agree": 3, "disagree": 0}, "on_each_pair's_order": {"agree": 3, "disagree": 0}}, "HSE06-D3(BJ) against r²SCAN+rVV10": {"on_each_member's_sign": {"agree": 3, "disagree": 0}, "on_each_pair's_order": {"agree": 3, "disagree": 0}, "mean_difference": 0.0367, "mean_absolute_difference_as_percent_of_the_mean_size": 10.2, "mean_absolute_difference_in_changes_between_members_as_percent_of_their_mean_size": 5.6}, "rev-vdW-DF2 against r²SCAN+rVV10": {"on_each_member's_sign": {"agree": 3, "disagree": 0}, "on_each_pair's_order": {"agree": 3, "disagree": 0}, "mean_difference": 0.0867, "mean_absolute_difference_as_percent_of_the_mean_size": 24.1, "mean_absolute_difference_in_changes_between_members_as_percent_of_their_mean_size": 9.3}, "RPBE against r²SCAN+rVV10": {"on_each_member's_sign": {"agree": 3, "disagree": 0}, "on_each_pair's_order": {"agree": 3, "disagree": 0}, "mean_difference": 0.0967, "mean_absolute_difference_as_percent_of_the_mean_size": 26.9, "mean_absolute_difference_in_changes_between_members_as_percent_of_their_mean_size": 5.6}}}, {"quantity": "the largest rise on the whole way from the reactants to the products, any desorption included, in eV", "methods_and_checks": [{"for": ["(001)-2×1 with rebonded SB steps, at two neighbouring rebonded atoms at a step's foot (bare Ge and bare Ge)", "(001)-2×1, at the two atoms of one dimer (bare Ge and bare Ge)"], "about": "Plane-wave PAW DFT on slabs in the DFT code, with no zero-point terms. A learned potential proposed the structures, r²SCAN+rVV10 converged them, and any other method is a single point on those. This sort of step missed our check against measurements. Against 3 measured activation energies of hydrides' and HCl's sticking on Si(001) and Ge(001), with zero-point terms added and the lowest of our mechanisms for each, r²SCAN+rVV10 was off by 0.33 eV on average (98% of their mean size), and too low in each. On the same structures the error was 0.26 eV (77%) in HSE06-D3(BJ), 0.21 eV (62%) in rev-vdW-DF2, 0.19 eV (57%) in RPBE. An apparent activation energy of sticking is only a rough measure of the saddle's energy from the gas. RPBE has no dispersion term, so can put a state that dispersion binds, as it does a large adsorbed molecule, far too high. The methods' agreement is therefore also counted without it."}, {"for": ["(110), at two bonded surface atoms (bare Ge and bare Ge)"], "about": "Plane-wave PAW DFT on slabs in the DFT code, with no zero-point terms. A learned potential proposed the structures, r²SCAN+rVV10 converged them, and any other method is a single point on those. This sort of step missed our check against measurements. Against 3 measured activation energies of hydrides' and HCl's sticking on Si(001) and Ge(001), with zero-point terms added and the lowest of our mechanisms for each, r²SCAN+rVV10 was off by 0.33 eV on average (98% of their mean size), and too low in each. On the same structures the error was 0.26 eV (77%) in HSE06-D3(BJ), 0.21 eV (62%) in rev-vdW-DF2, 0.19 eV (57%) in RPBE. An apparent activation energy of sticking is only a rough measure of the saddle's energy from the gas. RPBE has no dispersion term, so can put a state that dispersion binds, as it does a large adsorbed molecule, far too high. The methods' agreement is therefore also counted without it. A value “on a cluster” is a hybrid's on the slab, corrected to the named method on a cluster that is cut from it, and so isn't independent of that hybrid's."}], "members": [{"member": "(001)-2×1 with rebonded SB steps, at two neighbouring rebonded atoms at a step's foot (bare Ge and bare Ge)", "r²SCAN+rVV10": 0.07, "HSE06-D3(BJ)": 0.09, "rev-vdW-DF2": 0.13, "RPBE": 0.26}, {"member": "(001)-2×1, at the two atoms of one dimer (bare Ge and bare Ge)", "r²SCAN+rVV10": 0.4, "HSE06-D3(BJ)": 0.45, "rev-vdW-DF2": 0.49, "RPBE": 0.65, "ωB97M-V": 0.6}, {"member": "(110), at two bonded surface atoms (bare Ge and bare Ge)", "r²SCAN+rVV10": 0.61, "CCSD(T) on a cluster": 0.71, "HSE06-D3(BJ)": 0.65, "rev-vdW-DF2": 0.72, "RPBE": 0.95, "ωB97M-V on a cluster": 0.77}], "agreement": {"margin": 0.03, "all methods but RPBE and CCSD(T) on a cluster and ωB97M-V on a cluster": {"on_each_member's_sign": {"agree": 3, "disagree": 0}, "on_each_pair's_order": {"agree": 3, "disagree": 0}}, "all methods": {"on_each_member's_sign": {"agree": 3, "disagree": 0}, "on_each_pair's_order": {"agree": 3, "disagree": 0}}, "HSE06-D3(BJ) against r²SCAN+rVV10": {"on_each_member's_sign": {"agree": 3, "disagree": 0}, "on_each_pair's_order": {"agree": 3, "disagree": 0}, "mean_difference": 0.0367, "mean_absolute_difference_as_percent_of_the_mean_size": 10.2, "mean_absolute_difference_in_changes_between_members_as_percent_of_their_mean_size": 5.6}, "rev-vdW-DF2 against r²SCAN+rVV10": {"on_each_member's_sign": {"agree": 3, "disagree": 0}, "on_each_pair's_order": {"agree": 3, "disagree": 0}, "mean_difference": 0.0867, "mean_absolute_difference_as_percent_of_the_mean_size": 24.1, "mean_absolute_difference_in_changes_between_members_as_percent_of_their_mean_size": 9.3}, "RPBE against r²SCAN+rVV10": {"on_each_member's_sign": {"agree": 3, "disagree": 0}, "on_each_pair's_order": {"agree": 3, "disagree": 0}, "mean_difference": 0.26, "mean_absolute_difference_as_percent_of_the_mean_size": 72.2, "mean_absolute_difference_in_changes_between_members_as_percent_of_their_mean_size": 27.8}}}, {"quantity": "the saddle's energy from the gas, in eV", "methods_and_checks": [{"for": ["(001)-2×1 with rebonded SB steps, at two neighbouring rebonded atoms at a step's foot (bare Ge and bare Ge)", "(001)-2×1, at the two atoms of one dimer (bare Ge and bare Ge)"], "about": "Plane-wave PAW DFT on slabs in the DFT code, with no zero-point terms. A learned potential proposed the structures, r²SCAN+rVV10 converged them, and any other method is a single point on those. This sort of step missed our check against measurements. Against 3 measured activation energies of hydrides' and HCl's sticking on Si(001) and Ge(001), with zero-point terms added and the lowest of our mechanisms for each, r²SCAN+rVV10 was off by 0.33 eV on average (98% of their mean size), and too low in each. On the same structures the error was 0.26 eV (77%) in HSE06-D3(BJ), 0.21 eV (62%) in rev-vdW-DF2, 0.19 eV (57%) in RPBE. An apparent activation energy of sticking is only a rough measure of the saddle's energy from the gas. RPBE has no dispersion term, so can put a state that dispersion binds, as it does a large adsorbed molecule, far too high. The methods' agreement is therefore also counted without it."}, {"for": ["(110), at two bonded surface atoms (bare Ge and bare Ge)"], "about": "Plane-wave PAW DFT on slabs in the DFT code, with no zero-point terms. A learned potential proposed the structures, r²SCAN+rVV10 converged them, and any other method is a single point on those. This sort of step missed our check against measurements. Against 3 measured activation energies of hydrides' and HCl's sticking on Si(001) and Ge(001), with zero-point terms added and the lowest of our mechanisms for each, r²SCAN+rVV10 was off by 0.33 eV on average (98% of their mean size), and too low in each. On the same structures the error was 0.26 eV (77%) in HSE06-D3(BJ), 0.21 eV (62%) in rev-vdW-DF2, 0.19 eV (57%) in RPBE. An apparent activation energy of sticking is only a rough measure of the saddle's energy from the gas. RPBE has no dispersion term, so can put a state that dispersion binds, as it does a large adsorbed molecule, far too high. The methods' agreement is therefore also counted without it. A value “on a cluster” is a hybrid's on the slab, corrected to the named method on a cluster that is cut from it, and so isn't independent of that hybrid's."}], "members": [{"member": "(001)-2×1 with rebonded SB steps, at two neighbouring rebonded atoms at a step's foot (bare Ge and bare Ge)", "r²SCAN+rVV10": -0.37, "HSE06-D3(BJ)": -0.55, "rev-vdW-DF2": -0.48, "RPBE": 0.26}, {"member": "(001)-2×1, at the two atoms of one dimer (bare Ge and bare Ge)", "r²SCAN+rVV10": -0.03, "HSE06-D3(BJ)": -0.14, "rev-vdW-DF2": 0.11, "RPBE": 0.65, "ωB97M-V": 0.06}, {"member": "(110), at two bonded surface atoms (bare Ge and bare Ge)", "r²SCAN+rVV10": 0.19, "CCSD(T) on a cluster": 0.25, "HSE06-D3(BJ)": 0.07, "rev-vdW-DF2": 0.33, "RPBE": 0.95, "ωB97M-V on a cluster": 0.27}], "agreement": {"margin": 0.03, "all methods but RPBE and CCSD(T) on a cluster and ωB97M-V on a cluster": {"on_each_member's_sign": {"agree": 2, "disagree": 1}, "on_each_pair's_order": {"agree": 3, "disagree": 0}}, "all methods": {"on_each_member's_sign": {"agree": 1, "disagree": 2}, "on_each_pair's_order": {"agree": 3, "disagree": 0}}, "HSE06-D3(BJ) against r²SCAN+rVV10": {"on_each_member's_sign": {"agree": 2, "disagree": 0, "too_close_to_tell": 1}, "on_each_pair's_order": {"agree": 3, "disagree": 0}, "mean_difference": -0.137, "mean_absolute_difference_as_percent_of_the_mean_size": 69.5, "mean_absolute_difference_in_changes_between_members_as_percent_of_their_mean_size": 12.5}, "rev-vdW-DF2 against r²SCAN+rVV10": {"on_each_member's_sign": {"agree": 2, "disagree": 0, "too_close_to_tell": 1}, "on_each_pair's_order": {"agree": 3, "disagree": 0}, "mean_difference": 0.0567, "mean_absolute_difference_as_percent_of_the_mean_size": 66.1, "mean_absolute_difference_in_changes_between_members_as_percent_of_their_mean_size": 44.6}, "RPBE against r²SCAN+rVV10": {"on_each_member's_sign": {"agree": 1, "disagree": 1, "too_close_to_tell": 1}, "on_each_pair's_order": {"agree": 3, "disagree": 0}, "mean_difference": 0.69, "mean_absolute_difference_as_percent_of_the_mean_size": 350.8, "mean_absolute_difference_in_changes_between_members_as_percent_of_their_mean_size": 23.2}}}, {"quantity": "the adsorption energy, in eV", "methods_and_checks": [{"for": ["(001)-2×1 with rebonded SB steps, at two neighbouring rebonded atoms at a step's foot (bare Ge and bare Ge)", "(001)-2×1, at the two atoms of one dimer (bare Ge and bare Ge)"], "about": "Plane-wave PAW DFT on slabs in the DFT code, with no zero-point terms. A learned potential proposed the structures, r²SCAN+rVV10 converged them, and any other method is a single point on those. This sort of step missed our check against measurements. Against 3 measured activation energies of hydrides' and HCl's sticking on Si(001) and Ge(001), with zero-point terms added and the lowest of our mechanisms for each, r²SCAN+rVV10 was off by 0.33 eV on average (98% of their mean size), and too low in each. On the same structures the error was 0.26 eV (77%) in HSE06-D3(BJ), 0.21 eV (62%) in rev-vdW-DF2, 0.19 eV (57%) in RPBE. An apparent activation energy of sticking is only a rough measure of the saddle's energy from the gas. RPBE has no dispersion term, so can put a state that dispersion binds, as it does a large adsorbed molecule, far too high. The methods' agreement is therefore also counted without it."}, {"for": ["(110), at two bonded surface atoms (bare Ge and bare Ge)"], "about": "Plane-wave PAW DFT on slabs in the DFT code, with no zero-point terms. A learned potential proposed the structures, r²SCAN+rVV10 converged them, and any other method is a single point on those. This sort of step missed our check against measurements. Against 3 measured activation energies of hydrides' and HCl's sticking on Si(001) and Ge(001), with zero-point terms added and the lowest of our mechanisms for each, r²SCAN+rVV10 was off by 0.33 eV on average (98% of their mean size), and too low in each. On the same structures the error was 0.26 eV (77%) in HSE06-D3(BJ), 0.21 eV (62%) in rev-vdW-DF2, 0.19 eV (57%) in RPBE. An apparent activation energy of sticking is only a rough measure of the saddle's energy from the gas. RPBE has no dispersion term, so can put a state that dispersion binds, as it does a large adsorbed molecule, far too high. The methods' agreement is therefore also counted without it. A value “on a cluster” is a hybrid's on the slab, corrected to the named method on a cluster that is cut from it, and so isn't independent of that hybrid's."}], "members": [{"member": "(001)-2×1 with rebonded SB steps, at two neighbouring rebonded atoms at a step's foot (bare Ge and bare Ge)", "r²SCAN+rVV10": -0.44, "HSE06-D3(BJ)": -0.64, "rev-vdW-DF2": -0.61, "RPBE": 0.08}, {"member": "(001)-2×1, at the two atoms of one dimer (bare Ge and bare Ge)", "r²SCAN+rVV10": -0.43, "HSE06-D3(BJ)": -0.58, "rev-vdW-DF2": -0.38, "RPBE": 0.18, "ωB97M-V": -0.54}, {"member": "(110), at two bonded surface atoms (bare Ge and bare Ge)", "r²SCAN+rVV10": -0.41, "CCSD(T) on a cluster": -0.45, "HSE06-D3(BJ)": -0.58, "rev-vdW-DF2": -0.39, "RPBE": 0.24, "ωB97M-V on a cluster": -0.5}], "agreement": {"margin": 0.03, "all methods but RPBE and CCSD(T) on a cluster and ωB97M-V on a cluster": {"on_each_member's_sign": {"agree": 3, "disagree": 0}, "on_each_pair's_order": {"agree": 0, "disagree": 0, "too_close_to_tell": 3}}, "all methods": {"on_each_member's_sign": {"agree": 0, "disagree": 3}, "on_each_pair's_order": {"agree": 0, "disagree": 0, "too_close_to_tell": 3}}, "HSE06-D3(BJ) against r²SCAN+rVV10": {"on_each_member's_sign": {"agree": 3, "disagree": 0}, "on_each_pair's_order": {"agree": 0, "disagree": 0, "too_close_to_tell": 3}, "mean_difference": -0.173, "mean_absolute_difference_as_percent_of_the_mean_size": 40.6, "mean_absolute_difference_in_changes_between_members_as_percent_of_their_mean_size": null}, "rev-vdW-DF2 against r²SCAN+rVV10": {"on_each_member's_sign": {"agree": 3, "disagree": 0}, "on_each_pair's_order": {"agree": 0, "disagree": 0, "too_close_to_tell": 3}, "mean_difference": -0.0333, "mean_absolute_difference_as_percent_of_the_mean_size": 18.7, "mean_absolute_difference_in_changes_between_members_as_percent_of_their_mean_size": null}, "RPBE against r²SCAN+rVV10": {"on_each_member's_sign": {"agree": 0, "disagree": 3}, "on_each_pair's_order": {"agree": 0, "disagree": 0, "too_close_to_tell": 3}, "mean_difference": 0.593, "mean_absolute_difference_as_percent_of_the_mean_size": 139.1, "mean_absolute_difference_in_changes_between_members_as_percent_of_their_mean_size": null}}}, {"quantity": "the reaction energy, in eV", "methods_and_checks": [{"for": ["(001)-2×1 with rebonded SB steps, at two neighbouring rebonded atoms at a step's foot (bare Ge and bare Ge)", "(001)-2×1, at the two atoms of one dimer (bare Ge and bare Ge)"], "about": "Plane-wave PAW DFT on slabs in the DFT code, with no zero-point terms. A learned potential proposed the structures, r²SCAN+rVV10 converged them, and any other method is a single point on those. This sort of step missed our check against measurements. Against 3 measured activation energies of hydrides' and HCl's sticking on Si(001) and Ge(001), with zero-point terms added and the lowest of our mechanisms for each, r²SCAN+rVV10 was off by 0.33 eV on average (98% of their mean size), and too low in each. On the same structures the error was 0.26 eV (77%) in HSE06-D3(BJ), 0.21 eV (62%) in rev-vdW-DF2, 0.19 eV (57%) in RPBE. An apparent activation energy of sticking is only a rough measure of the saddle's energy from the gas. RPBE has no dispersion term, so can put a state that dispersion binds, as it does a large adsorbed molecule, far too high. The methods' agreement is therefore also counted without it."}, {"for": ["(110), at two bonded surface atoms (bare Ge and bare Ge)"], "about": "Plane-wave PAW DFT on slabs in the DFT code, with no zero-point terms. A learned potential proposed the structures, r²SCAN+rVV10 converged them, and any other method is a single point on those. This sort of step missed our check against measurements. Against 3 measured activation energies of hydrides' and HCl's sticking on Si(001) and Ge(001), with zero-point terms added and the lowest of our mechanisms for each, r²SCAN+rVV10 was off by 0.33 eV on average (98% of their mean size), and too low in each. On the same structures the error was 0.26 eV (77%) in HSE06-D3(BJ), 0.21 eV (62%) in rev-vdW-DF2, 0.19 eV (57%) in RPBE. An apparent activation energy of sticking is only a rough measure of the saddle's energy from the gas. RPBE has no dispersion term, so can put a state that dispersion binds, as it does a large adsorbed molecule, far too high. The methods' agreement is therefore also counted without it. A value “on a cluster” is a hybrid's on the slab, corrected to the named method on a cluster that is cut from it, and so isn't independent of that hybrid's."}], "members": [{"member": "(001)-2×1 with rebonded SB steps, at two neighbouring rebonded atoms at a step's foot (bare Ge and bare Ge)", "r²SCAN+rVV10": -2.15, "HSE06-D3(BJ)": -2.35, "rev-vdW-DF2": -2.01, "RPBE": -1.4}, {"member": "(001)-2×1, at the two atoms of one dimer (bare Ge and bare Ge)", "r²SCAN+rVV10": -1.97, "HSE06-D3(BJ)": -2.14, "rev-vdW-DF2": -1.67, "RPBE": -1.03, "ωB97M-V": -2.12}, {"member": "(110), at two bonded surface atoms (bare Ge and bare Ge)", "r²SCAN+rVV10": -1.89, "HSE06-D3(BJ)": -2.05, "rev-vdW-DF2": -1.56, "RPBE": -0.92}], "agreement": {"margin": 0.03, "all methods but RPBE": {"on_each_member's_sign": {"agree": 3, "disagree": 0}, "on_each_pair's_order": {"agree": 3, "disagree": 0}}, "all methods": {"on_each_member's_sign": {"agree": 3, "disagree": 0}, "on_each_pair's_order": {"agree": 3, "disagree": 0}}, "HSE06-D3(BJ) against r²SCAN+rVV10": {"on_each_member's_sign": {"agree": 3, "disagree": 0}, "on_each_pair's_order": {"agree": 3, "disagree": 0}, "mean_difference": -0.177, "mean_absolute_difference_as_percent_of_the_mean_size": 8.8, "mean_absolute_difference_in_changes_between_members_as_percent_of_their_mean_size": 15.4}, "rev-vdW-DF2 against r²SCAN+rVV10": {"on_each_member's_sign": {"agree": 3, "disagree": 0}, "on_each_pair's_order": {"agree": 3, "disagree": 0}, "mean_difference": 0.257, "mean_absolute_difference_as_percent_of_the_mean_size": 12.8, "mean_absolute_difference_in_changes_between_members_as_percent_of_their_mean_size": 73.1}, "RPBE against r²SCAN+rVV10": {"on_each_member's_sign": {"agree": 3, "disagree": 0}, "on_each_pair's_order": {"agree": 3, "disagree": 0}, "mean_difference": 0.887, "mean_absolute_difference_as_percent_of_the_mean_size": 44.3, "mean_absolute_difference_in_changes_between_members_as_percent_of_their_mean_size": 84.6}}}]}